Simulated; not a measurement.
{"formula": "RbAl(SO4)2", "space_group": "C2/m", "property": "refractive index and optical absorption", "method": {"name": "r²SCAN by independent particles, moved to HSE06's gap, without excitons, local fields, phonons or spin–orbit coupling", "program": "dft", "known_error": "In our tests on 54 crystals with direct gaps over 1.2 eV, it missed the refractive index measured below the gap by 3% on average, while Abbe numbers were about a quarter too high, and absorption near the edge was often only half the measured."}, "notes": ["The onsets share the error of HSE06's gap. In our tests on 19 crystals other than halides to which it gave over 6 eV, HSE06 missed the measured gap, mostly an edge of absorption, by 0.65 eV on average, and was usually too narrow.", "The remaining notes are on the crystal's structure and ground state.", "The gap in r²SCAN is typically 20 to 30% too narrow, by our tests."], "values": {"refractive_index_at_long_wavelengths": 1.55, "electronic_permittivity": 2.4, "refractive_index_at_589_nm": 1.56, "refractive_index_at_589_nm_by_polarisation": {"along a": 1.55, "along b": 1.55, "perpendicular to the ab plane": 1.57}, "birefringence_at_long_wavelengths": 0.018, "birefringence_at_589_nm": 0.019, "abbe_number": 92, "onset_of_direct_absorption_at_1_per_μm_eV": 9.09, "onset_above_band_gap_eV": 1.37, "onset_of_direct_absorption_at_10_per_μm_eV": 9.76, "direct_absorption_at_589_nm_per_μm": 0, "efficiency_of_an_ideal_solar_cell_0.5_μm_thick_by_direct_absorption_percent": 0.0}, "structure": {"cell": {"a": 8.043, "b": 5.035, "c": 8.182, "beta": 95.52}, "sites": [["Rb", "2a", 0, 0, 0], ["Al", "2c", 0, 0, 0.5], ["S", "4i", 0.3699, 0, 0.6866], ["O", "4i", 0.2288, 0, 0.5579], ["O", "4i", 0.32, 0, 0.8519], ["O", "8j", 0.0256, 0.2611, 0.3368]], "relaxed_in": "r²SCAN", "starting_structure": "a calculated one from the Open Quantum Materials Database"}, "ground_state": {"method": "r²SCAN", "program": "dft", "energy_above_hull_meV_per_atom": 0, "magnetic_order": "none"}, "notes_on_the_results": {"notes": ["Every transition is moved up by 1.17 eV, which makes the least direct gap 7.76 eV, as in HSE06. The band gap in HSE06 is 7.72 eV, and without phonons nothing is absorbed between the two.", "The transition across r²SCAN's least direct gap, at Γ, is forbidden or nearly so: its Kane energy 2|p|²/m is under 0.01 eV. The first transition at that point whose mean Kane energy is 1 eV or more lies 1.99 eV higher.", "Direct absorption that is under 1 per μm, but can still matter in a thick piece, begins at the least direct gap of 7.76 eV.", "Some polarisation reaches 1 per μm at 8.85 eV, and at 9.39 eV all of them do, a spread of 0.55 eV. The first polarisation lies along b and the last at 11° from c, 90° apart.", "Up to 15 eV, the mean ε₂, smoothed by 0.1 eV, has a peak of 3.2 at 12.2 eV."]}, "run_times": {"this_property": ["HSE06 single point with band energies (12 atoms, 36 k-points, bands at 3 k-points): 11 s on 16 vCPUs (Intel Xeon).", "r²SCAN single point with independent-particle optics (12 atoms, 108 k-points, 77 bands, k·p interpolation between the k-points): 49 s on 4 vCPUs (Intel Xeon).", "r²SCAN single point with independent-particle optics (12 atoms, 108 k-points, 1 k-point for the optics, 28 empty bands): 14 s on 4 vCPUs (Intel Xeon).", "Together these used 7.1 vCPU-minutes."]}}